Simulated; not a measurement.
{"guest": "P", "face": "Ti₅Si₃(0001)", "about": "P on the face and between the atoms under it. That bears on whether it gathers at the face of a growing film of Ti5Si3, or is buried in it. The face was cut from the crystal with a = 7.44, c = 5.10 Å, with Si and Ti outermost. In r²SCAN+rVV10 a thinner clean slab has a lower magnetic state, which isn't used.", "coverage": "1 P atom in the cell, or 2.1 on each nm²", "method": "Plane-wave PAW DFT in VASP 6.6.1, with its usual datasets at 450 eV. rev-vdW-DF2 made the structures, from the proposals of the learned potential PET-MAD. RPBE, BEEF-vdW and r²SCAN+rVV10 are single points on those, with all lengths scaled to each one's own lattice. The face is an ideal one, in a small cell with no other defect, and energies are electronic unless they say otherwise. The slab is Ti28Si18, 12.8 Å thick with its lowest 16 atoms held, in a cell of 0.48 nm² by 26.3 Å. Its k-mesh is 3×3 for structures and 5×5 for energies, which are extrapolated from a Gaussian smearing of 0.2 eV, and have a dipole correction. The slab's runs have no spin, and each state was tested for a magnet from one start in rev-vdW-DF2. Against rev-vdW-DF2's, lengths are +1.1% in RPBE, +0.2% in BEEF-vdW, +0.0% in r²SCAN+rVV10. A depth is measured from the surface that a ball of radius 4 Å traces as it rolls over the film's nuclei. An atom is on the face where that is negative, shallow down to 2.15 Å, and deep from there to 4.3 Å.", "search": "PET-MAD relaxed 147 starts of the atom, on the face and under it, and found 12 minima that leave the other atoms on their sites. DFT relaxed the lowest few of each zone. A zone's state is the lowest that ended there. Any structure in which whole planes of the film had slid was set aside, even if lower, since these values are for the unfaulted film. PET-MAD then tried 7 bands between near minima, and 48 pushes of the atom. A top is the highest saddle that DFT converged on the lowest route that was found between two states, and was followed down on both sides. A route may begin at any site on the face whose depth is less than −0.8 Å, since moves along the face are taken to be easier. A lower state or route may exist, and a hop this near the face needn't have the bulk's barrier.", "known_errors": ["Our check against measurements, mostly quoted ones, had only lone atoms in pure metals, with no halogen and only two on a lattice site. It added the interstitials' zero-point energies. For the deepest H's energy against the enthalpy of solution in the bulk, in 14 cases (H), rev-vdW-DF2 was off by a mean 0.11 eV (24% of their mean size), and by 21% in the changes between them, which met our mark. The first figure is 42% in RPBE, 52% in BEEF-vdW and 23% in r²SCAN+rVV10. For the face's state against the deepest, beside the enthalpy of segregation, in 15 cases (C, S, Si and H), rev-vdW-DF2 was off by a mean 0.29 eV (23% of their mean size), and by 56% in the changes between them, which missed our mark. The first figure is 25% in RPBE, 25% in BEEF-vdW and 30% in r²SCAN+rVV10. Those on a lattice site were off by 0.70 eV (50%) and 0.75 eV (79%), against measurements that we had marked beforehand as weak.", "For the barriers against measured ones, most of which are of diffusion in the bulk and were set beside the inner hop's, in 15 cases (C, H, N and O), rev-vdW-DF2 was off by a mean 0.24 eV (18% of their mean size), and by 34% in the changes between them, which missed our mark. The first figure is 17% in RPBE, 19% in BEEF-vdW and 19% in r²SCAN+rVV10.", "In random samples, the differences between a case's states and tops moved by a mean 0.01 eV (1% of their mean size) and at most 0.10 eV, in 174 cases, with two more k-points each way in rev-vdW-DF2. Lone atoms' formation energies then moved by a mean 0.01 eV (1% of their mean size) and at most 0.14 eV, in 171 cases. The Bader charges' grid wasn't tested.", "Our DFT code, a second code with its own datasets, differed on the energies between states and tops by a mean 0.02 eV (1% of their mean size) and at most 0.14 eV, in 122 cases, and in r²SCAN+rVV10 by a mean 0.02 eV (1% of their mean size) and at most 0.15 eV, in 122 cases. It didn't repeat the formation energies.", "On lattice sites, a larger slab moved those differences in rev-vdW-DF2 by a mean 0.11 eV (13% of their mean size) and at most 0.53 eV, in 18 cases, and the formation energies by a mean 0.09 eV (5% of their mean size) and at most 0.59 eV, in 20 cases.", "Between the atoms, a larger slab moved those differences in rev-vdW-DF2 by a mean 0.08 eV (4% of their mean size) and at most 0.37 eV, in 9 cases, and the formation energies by a mean 0.05 eV (4% of their mean size) and at most 0.20 eV, in 9 cases.", "With three times the starts, on the same potential, 1 of 119 states and 1 of 15 tops were new or over 0.05 eV lower."], "states": {"on the face": {"formation_energy_eV": {"from": "PH3 less 3/2 H2, in the gas", "rev-vdW-DF2": -2.06, "RPBE": -1.63, "BEEF-vdW": -1.9, "r²SCAN+rVV10": -2.04, "range": "0.43 eV, 23% of their mean size", "signs": "agree"}, "in_rev-vdW-DF2": {"depth_Å": -1.98, "height_over_the_clean_face's_outermost_atoms_Å": 1.44, "nearest_neighbours_Å": {"Ti": [2.35, 2.35, 2.84], "Si": [2.45]}, "bader_charge_e": -1.05, "largest_move_of_a_film_atom_Å": 0.3, "strain_energy_of_the_film_without_its_guests_on_the_structures_mesh_eV": 0.25, "wavenumbers_cm-1": "165 297 314", "it_and_its_neighbours_Å": "P 0.00 0.00 1.44; Ti -0.18 -1.73 -0.14; Ti -0.18 1.73 -0.14; Si -2.08 0.00 0.14; Ti 2.34 0.00 -0.18"}}, "shallow": {"formation_energy_eV": {"from": "PH3 less 3/2 H2, in the gas", "rev-vdW-DF2": -2.63, "RPBE": -1.99, "BEEF-vdW": -2.32, "r²SCAN+rVV10": -2.54, "range": "0.64 eV, 27% of their mean size", "signs": "agree"}, "energy_over_that_on_the_face_eV": {"rev-vdW-DF2": -0.57, "RPBE": -0.36, "BEEF-vdW": -0.42, "r²SCAN+rVV10": -0.5, "range": "0.21 eV, 45% of their mean size", "signs": "agree"}, "in_rev-vdW-DF2": {"depth_Å": 0.62, "height_over_the_clean_face's_outermost_atoms_Å": -1.19, "nearest_neighbours_Å": {"Ti": [2.33, 2.33, 2.33, 2.39, 2.39, 2.4]}, "bader_charge_e": -1.48, "largest_move_of_a_film_atom_Å": 0.22, "strain_energy_of_the_film_without_its_guests_on_the_structures_mesh_eV": 0.41, "wavenumbers_cm-1": "356 395 396", "it_and_its_neighbours_Å": "P 0.00 0.00 -1.19; Ti -1.01 1.75 -0.03; Ti 2.02 0.00 -0.03; Ti -1.01 -1.75 -0.03; Ti 0.95 -1.65 -2.64; Ti -1.91 0.00 -2.64; Ti 0.95 1.65 -2.64"}}, "deep": {"formation_energy_eV": {"from": "PH3 less 3/2 H2, in the gas", "rev-vdW-DF2": -2.65, "RPBE": -1.95, "BEEF-vdW": -2.32, "r²SCAN+rVV10": -2.5, "range": "0.70 eV, 30% of their mean size", "signs": "agree"}, "energy_over_that_on_the_face_eV": {"rev-vdW-DF2": -0.6, "RPBE": -0.32, "BEEF-vdW": -0.41, "r²SCAN+rVV10": -0.46, "range": "0.28 eV, 63% of their mean size", "signs": "agree"}, "in_rev-vdW-DF2": {"depth_Å": 3.24, "height_over_the_clean_face's_outermost_atoms_Å": -3.81, "nearest_neighbours_Å": {"Ti": [2.36, 2.36, 2.36, 2.37, 2.37, 2.37]}, "bader_charge_e": -1.48, "largest_move_of_a_film_atom_Å": 0.19, "strain_energy_of_the_film_without_its_guests_on_the_structures_mesh_eV": 0.37, "wavenumbers_cm-1": "378 385 397", "it_and_its_neighbours_Å": "P 0.00 0.00 -3.81; Ti 0.95 1.65 -2.41; Ti 0.95 -1.65 -2.41; Ti -1.91 0.00 -2.41; Ti -0.97 -1.67 -5.18; Ti 1.93 0.00 -5.18; Ti -0.97 1.67 -5.18"}}}, "barriers": {"rates": "By transition-state theory for one atom, at kT/h over the highest in free energy of the top and the two states, with no tunnelling or count of equivalent paths. Only that atom vibrates, harmonically and as in rev-vdW-DF2, with modes under 50 cm⁻¹ raised to that. At a top it has the two modes across its own motion.", "°C": [200, 300, 400], "from the face to the shallow state": {"route": "PET-MAD's route has 1 saddle.", "inward": {"barrier_eV": {"rev-vdW-DF2": 2.23, "RPBE": 2.25, "BEEF-vdW": 2.32, "r²SCAN+rVV10": 2.42, "range": "0.19 eV, 8% of their mean size"}, "rev-vdW-DF2_zero_point_change_to_the_top_eV": 0.0, "rev-vdW-DF2_prefactor_at_300_°C_per_s": "3.0e+12", "log10_rate_constant_per_s": {"rev-vdW-DF2": [-11.3, -7.2, -4.2], "RPBE": [-11.5, -7.3, -4.4], "BEEF-vdW": [-12.3, -7.9, -4.9], "r²SCAN+rVV10": [-13.3, -8.8, -5.7], "range": [2.0, 1.6, 1.5]}}, "outward": {"barrier_eV": {"rev-vdW-DF2": 2.8, "RPBE": 2.61, "BEEF-vdW": 2.74, "r²SCAN+rVV10": 2.92, "range": "0.31 eV, 11% of their mean size"}, "rev-vdW-DF2_zero_point_change_to_the_top_eV": -0.02, "rev-vdW-DF2_prefactor_at_300_°C_per_s": "7.2e+12", "log10_rate_constant_per_s": {"rev-vdW-DF2": [-16.8, -11.6, -8.0], "RPBE": [-14.8, -9.9, -6.5], "BEEF-vdW": [-16.1, -11.0, -7.5], "r²SCAN+rVV10": [-18.0, -12.6, -8.8], "range": [3.2, 2.7, 2.3]}}, "top_in_rev-vdW-DF2": {"depth_Å": -0.85, "height_over_the_clean_face's_outermost_atoms_Å": 0.19, "nearest_neighbours_Å": {"Ti": [2.19, 2.19, 2.43], "Si": [2.33]}, "bader_charge_e": -1.24, "largest_move_of_a_film_atom_Å": 0.59, "strain_energy_of_the_film_without_its_guests_on_the_structures_mesh_eV": 1.51, "wavenumbers_cm-1": "313 499", "it_and_its_neighbours_Å": "P 0.00 0.00 0.19; Ti -0.58 2.11 0.07; Ti -0.57 -2.11 0.07; Si -2.33 0.00 0.12; Ti 2.40 0.00 -0.20"}, "minima_on_its_two_sides_in_rev-vdW-DF2": {"outer": {"is": "on the face", "depth_Å": -1.98, "eV_against_the_top_on_the_structures_mesh": -2.22}, "inner": {"is": "shallow", "depth_Å": 0.62, "eV_against_the_top_on_the_structures_mesh": -2.8}}}, "from the shallow state to the deep state": {"route": "PET-MAD's route has 1 saddle.", "inward": {"barrier_eV": {"rev-vdW-DF2": 3.42, "RPBE": 3.42, "BEEF-vdW": 3.44, "r²SCAN+rVV10": 3.67, "range": "0.25 eV, 7% of their mean size"}, "rev-vdW-DF2_zero_point_change_to_the_top_eV": -0.03, "rev-vdW-DF2_prefactor_at_300_°C_per_s": "7.9e+12", "log10_rate_constant_per_s": {"rev-vdW-DF2": [-23.3, -17.0, -12.5], "RPBE": [-23.3, -16.9, -12.5], "BEEF-vdW": [-23.5, -17.1, -12.7], "r²SCAN+rVV10": [-25.9, -19.1, -14.3], "range": [2.6, 2.2, 1.8]}}, "outward": {"barrier_eV": {"rev-vdW-DF2": 3.45, "RPBE": 3.38, "BEEF-vdW": 3.43, "r²SCAN+rVV10": 3.62, "range": "0.24 eV, 7% of their mean size"}, "rev-vdW-DF2_zero_point_change_to_the_top_eV": -0.03, "rev-vdW-DF2_prefactor_at_300_°C_per_s": "8.1e+12", "log10_rate_constant_per_s": {"rev-vdW-DF2": [-23.6, -17.2, -12.7], "RPBE": [-22.8, -16.5, -12.1], "BEEF-vdW": [-23.4, -17.1, -12.6], "r²SCAN+rVV10": [-25.5, -18.7, -14.0], "range": [2.7, 2.2, 1.9]}}, "top_in_rev-vdW-DF2": {"depth_Å": 1.96, "height_over_the_clean_face's_outermost_atoms_Å": -2.61, "nearest_neighbours_Å": {"Ti": [2.28, 2.28, 2.28], "Si": [2.77, 2.77, 2.77]}, "bader_charge_e": -1.27, "largest_move_of_a_film_atom_Å": 0.45, "strain_energy_of_the_film_without_its_guests_on_the_structures_mesh_eV": 1.89, "wavenumbers_cm-1": "358 363", "it_and_its_neighbours_Å": "P 0.00 0.00 -2.61; Ti -2.28 0.00 -2.57; Ti 1.14 1.97 -2.56; Ti 1.14 -1.97 -2.56; Si -1.38 2.40 -2.60; Si -1.38 -2.40 -2.60; Si 2.77 0.00 -2.59"}, "minima_on_its_two_sides_in_rev-vdW-DF2": {"outer": {"is": "shallow", "depth_Å": 0.61, "eV_against_the_top_on_the_structures_mesh": -3.35}, "inner": {"is": "deep", "depth_Å": 3.25, "eV_against_the_top_on_the_structures_mesh": -3.38}}}}, "run_times": ["rev-vdW-DF2 single points on a crystal at several volumes in VASP (16 atoms): 1,258 s on 16 vCPUs (Intel Xeon).", "RPBE single points on a crystal at several volumes in VASP (16 atoms): 595 s on 16 vCPUs (AMD EPYC).", "BEEF-vdW single points on a crystal at several volumes in VASP (16 atoms): 1,285 s on 16 vCPUs (Intel Xeon).", "r²SCAN+rVV10 single points on a crystal at several volumes in VASP (16 atoms): 1,272 s on 16 vCPUs (Intel Xeon).", "a search with the learned potential PET-MAD, 6 runs (46 to 47 atoms): 2 to 1,274 s each on 16 vCPUs (AMD EPYC, Intel Xeon).", "rev-vdW-DF2 relaxation of a slab in VASP, with the learned potential PET-MAD choosing the steps, 6 runs (46 to 47 atoms): 652 to 1,832 s each on 16 vCPUs (AMD EPYC, Intel Xeon).", "rev-vdW-DF2 single point on a slab in VASP, with Bader's charges by critic2, 6 runs (46 to 47 atoms): 514 to 1,152 s each on 16 vCPUs (AMD EPYC, Intel Xeon).", "RPBE, BEEF-vdW and r²SCAN+rVV10 single points on a slab in VASP, 6 runs (46 to 47 atoms): 3,341 to 7,222 s each on 16 vCPUs (AMD EPYC, Intel Xeon).", "rev-vdW-DF2 test for spin in VASP (46 atoms): 6,282 s on 16 vCPUs (Intel Xeon).", "rev-vdW-DF2 test for spin, force constants of a guest, and single point without it in VASP, 5 runs (47 atoms): 1,697 to 7,767 s each on 16 vCPUs (AMD EPYC, Intel Xeon).", "rev-vdW-DF2 search for a saddle in VASP, with the learned potential PET-MAD choosing the steps, 2 runs (47 atoms): 1,094 to 1,216 s each on 16 vCPUs (AMD EPYC).", "rev-vdW-DF2 relaxations from a saddle's two sides in VASP, with the learned potential PET-MAD choosing the steps, 2 runs (47 atoms): 1,843 to 3,500 s each on 16 vCPUs (AMD EPYC).", "rev-vdW-DF2 relaxation of a molecule, and its single points in four functionals, in VASP, 2 runs (2 to 4 atoms): 132 to 197 s each on 16 vCPUs (AMD EPYC)."]}